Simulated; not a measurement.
{"molecule": "ZrCl3(OMe)", "what": "The cross section and rate for the ionisation of trichloro(methoxo)zirconium by electrons, with its polarisability, in the gas", "formula": "CH3Cl3OZr", "ligands": {"OMe": "methoxo"}, "about": "Each species is calculated as one molecule in vacuum, in its lowest form found. Molecules are chosen to fill series, and some have never been made.", "series": ["The ions of MCl3(OMe), in the gas", "The ions of ZrCl3X, in the gas", "The ions of ZrClₙ(OMe), in the gas", "The ions of ZrCl₄₋ₙ(OMe)ₙ, in the gas"], "method": {"structure": "The lowest form found of the neutral, a singlet, from starts that the learned potential OrbMol-v2 proposed. It was relaxed in ωB97X-D3(BJ), in PySCF.", "cross_section": "The binary-encounter-Bethe (BEB) model of Kim and Rudd (Phys. Rev. A 50, 3954), a formula with no fitted constant, on the binding and kinetic energies of Hartree–Fock orbitals from PySCF 2.15.1. Those are in def2-TZVP. The level with the largest share (68%) of the orbital that ωB97X-D3(BJ)'s ion lacks is moved to ωB97M-V's vertical ionisation energy, as is any that lies above that, and the others keep Hartree–Fock's energies, which are often too deep. The rates depend strongly on those levels, so they're rougher than the peak. It's the total over all the ions that a collision gives, but leaves out excitation followed by autoionisation. Orbitals of like energies are listed together. Atoms beyond Ne have that basis uncontracted, and SBKJC core potentials, after Huo and Kim (Chem. Phys. Lett. 319, 576). Ionisation from those cores is left out.", "on_G₀W₀'s_levels": "The same sum, on ωB97X-D3(BJ)'s orbitals in that basis, with their binding energies from PySCF's G₀W₀ (density-fitted, by analytic continuation), and with no level moved. Each estimates a band of the photoelectron spectrum, without spin–orbit coupling, though beyond about 20 eV a real band often breaks up into satellites. Levels that DFT puts deeper than 40 eV only keep DFT's energies, and are marked so. A level's make-up is Löwdin's, in the free atoms' orbitals.", "dipole_and_polarisability": "ωB97M-V without its VV10 term, in PySCF, with all electrons in x2c-TZVPPall and diffuse functions. The polarisability is the electronic part alone, from the dipole in small static fields."}, "checks_against_measurements": ["On 1 measured peak cross section of a transition metal's compound, BEB on Hartree–Fock's levels is off by 0.30 Å² (2.0%), but that is too few to judge. BEB on G₀W₀'s levels is off by 9.7%.", "The rates, and the cross sections away from the peak, aren't checked.", "On 23 measured first photoelectron bands of transition metals' compounds (mostly closed shells), G₀W₀ is off by a mean of 0.25 eV (2.6%) and at most 0.7 eV, which passes the limit of 5% that was set beforehand. Their deeper levels aren't checked.", "On 16 measured polarisabilities (of hydrides, halides, three metallocenes and OsO4), ωB97M-V is off by a mean of 0.31 Å³ (3.6%), which passes the limit of 6% that was set beforehand, as do its trends. It had no case like this one, so this counts as unchecked."], "vertical_ionisation_energy_eV": {"ωB97M-V": 11.36, "PBE0-D3(BJ)": 10.86, "r²SCAN-D4": 10.5, "B2GP-PLYP-D3(BJ)": 11.47, "CCSD(T)": 11.49}, "Hartree–Fock_orbitals_[binding_eV,kinetic_eV,electrons]": [[12.5, 23.5, 2], [12.6, 29.4, 4, "moved to the ionisation energy"], [13.2, 22.2, 2], [13.2, 28.9, 4], [13.8, 31.3, 4], [14.2, 30.0, 4], [14.3, 24.0, 2], [17.9, 36.1, 4], [18.0, 53.1, 2], [25.7, 44.9, 2], [29.2, 16.0, 6], [36.4, 70.6, 2], [43.9, 41.0, 6], [71.1, 27.8, 2], [307.6, 436.0, 2], [560.3, 794.4, 2]], "BEB_cross_section_Å²": {"12 eV": 0.128, "15 eV": 1.68, "20 eV": 5.61, "30 eV": 11.0, "50 eV": 15.6, "70 eV": 16.6, "100 eV": 16.3, "200 eV": 13.0, "500 eV": 7.65, "1000 eV": 4.64}, "its_peak": {"eV": 76, "Å²": 16.7}, "BEB_rate_coefficient_for_Maxwellian_electrons_m³_per_s": {"kT = 2 eV": {"value": 2.2e-16, "with_the_methods'_highest_and_lowest_ionisation_energies": [2.1e-16, 3e-16]}, "kT = 3 eV": {"value": 2.4e-15, "with_the_methods'_highest_and_lowest_ionisation_energies": [2.3e-15, 2.8e-15]}, "kT = 5 eV": {"value": 1.9e-14, "with_the_methods'_highest_and_lowest_ionisation_energies": [1.8e-14, 2.1e-14]}, "kT = 10 eV": {"value": 1.1e-13, "with_the_methods'_highest_and_lowest_ionisation_energies": [1.1e-13, 1.1e-13]}}, "on_G₀W₀'s_levels": {"G₀W₀_levels_[binding_eV,kinetic_eV,electrons,make-up]": [[11.6, 30.3, 4, "81% Cl 3p"], [11.6, 35.8, 2, "65% Cl 3p, 26% O 2p"], [12.2, 30.0, 4, "74% Cl 3p"], [12.3, 22.5, 2, "94% Cl 3p"], [12.7, 28.4, 4, "58% Cl 3p"], [13.1, 29.0, 4, "69% Cl 3p"], [13.2, 24.2, 2, "86% Cl 3p"], [16.5, 34.8, 4, "44% C 2p, 28% O 2p"], [16.5, 54.5, 2, "52% O 2p, 22% C 2p"], [22.9, 47.1, 2, "36% C 2s, 30% H 1s"], [24.4, 16.0, 6, "90% Cl 3s"], [31.0, 71.6, 2, "61% O 2s"], [38.7, 40.6, 6, "95% Zr 4p"], [62.5, 27.8, 2, "97% Zr 4s", "DFT's"], [281.6, 435.6, 2, "99% C 1s", "DFT's"], [524.1, 793.8, 2, "100% O 1s", "DFT's"]], "BEB_cross_section_Å²": {"12 eV": 0.0984, "15 eV": 2.48, "20 eV": 6.94, "30 eV": 13.0, "50 eV": 17.8, "70 eV": 18.8, "100 eV": 18.3, "200 eV": 14.4, "500 eV": 8.43, "1000 eV": 5.09}, "its_peak": {"eV": 74, "Å²": 18.9}, "BEB_rate_coefficient_for_Maxwellian_electrons_m³_per_s": {"kT = 2 eV": 3.1e-16, "kT = 3 eV": 3.1e-15, "kT = 5 eV": 2.3e-14, "kT = 10 eV": 1.3e-13}, "agreement": "Its first level, at 11.62 eV, is 2% above ωB97M-V's vertical ionisation energy without its spin–orbit shift. Its peak is 13% above that on Hartree–Fock's levels, and its rate at kT = 3 eV is 31% above theirs."}, "in_ωB97M-V": {"dipole_moment_D": 3.47, "mean_polarisability_Å³": 15.0}, "atoms_in_ωB97X-D3(BJ)_Å": "Zr 0.000 0.000 0.000; Cl -1.132 0.700 -1.924; Cl -0.140 1.626 1.677; Cl 2.238 -0.473 -0.491; C -1.427 -2.749 1.064; O -0.811 -1.563 0.618; H -1.922 -2.564 2.020; H -0.671 -3.527 1.190; H -2.166 -3.073 0.328", "run_times": ["ωB97X-D3(BJ) relaxations of a neutral species, with its vibrations, and its single points in four functionals and with spin–orbit coupling, and its ions at that structure, its Hartree–Fock orbitals and its dipole in small fields, in PySCF (9 atoms): 1,060 s on 8 vCPUs (AMD EPYC).", "ωB97X-D3(BJ) single points of a neutral and its cation, with the neutral's Hartree–Fock orbitals and G0W0 levels, in PySCF (9 atoms): 113 s on 4 vCPUs (AMD EPYC)."]}